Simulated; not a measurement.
{"formula": "CrPd3", "space_group": "Pm-3m", "property": "magnetocrystalline anisotropy and orbital moments", "method": {"name": "r²SCAN with spin–orbit coupling, by second variation with a local stand-in for r²SCAN's exchange–correlation kernel in the spins' response", "program": "dft", "known_error": "We haven't tested its orbital moments against measurements."}, "notes": ["In the calculated order, spins are opposed in all of the Cr–Cr pairs at 3.89 Å and in none at 5.50 Å. The real crystal's pattern can be another.", "Orbital moments are means over a site's atoms, within atomic spheres, in second variation, and positive where parallel to the atom's spin.", "The finest k-mesh has 343 points, with 75 empty bands and a smearing of 0.1 eV.", "The remaining notes are on the crystal's structure and ground state.", "r²SCAN can give a metal moments that are too large, or that the real one lacks, and can choose the wrong order."], "structure": {"cell": {"a": 3.892}, "sites": [["Cr", "1a", 0, 0, 0], ["Pd", "3c", 0, 0.5, 0.5]], "relaxed_in": "r²SCAN", "starting_structure": "a calculated one from the Materials Project"}, "values": {"anisotropy_constant_MJ_per_m3": null, "orbital_moments_μB": {"spins along a": {"Cr": 0.021}}}, "ground_state": {"method": "r²SCAN", "program": "dft", "energy_above_hull_meV_per_atom": 0, "magnetic_order": "antiferromagnetic"}, "notes_on_the_results": {"notes": ["Spin–orbit coupling is added to the collinear state by second variation. In r²SCAN the spin moments within atomic spheres are Cr ±3.43 μB.", "The crystal and its order are cubic, so to second order in the coupling no direction is favoured. The fourth-order constant that is left isn't calculated. In a metal it is usually some hundredths of a MJ/m³, but can be much more where an atom has a large orbital moment."]}, "run_times": {"this_property": ["r²SCAN single point with force-theorem magnetic anisotropy (8 atoms, 7×7×7 k-mesh, spin-polarised): 30 s on 4 vCPUs (AMD EPYC)."]}}